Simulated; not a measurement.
{"formula": "Fe2Ga", "space_group": "P6_3/mmc", "property": "optical response and colour of a metal", "method": {"name": "r²SCAN", "program": "dft", "known_error": "In our tests on 21 metals, its reflectance near 633 nm missed the measured one by 4 percentage points in the median, but by 19 to 28 in copper, TiN and AuAl₂, and in an earlier test by 38 in VN."}, "notes": ["The spectrum is that of independent particles, without local fields or spin–orbit coupling. The free electrons' damping isn't calculated, but taken as 0.1 eV. The transitions between bands are smeared by 0.1 eV, and their lifetimes, which would smooth peaks and dips, are left out.", "A reflectance is a flat surface's at normal incidence, and the colour is that of its mirror reflection in daylight. They and ε are means over polarisations. The film is free-standing and has that mean ε, and the sunlight is AM1.5G. The sphere is far smaller than the wavelength, and a value for a range is a mean over photon energy.", "These are the figures of the magnetic order that is given, and can change much with that order. The plasma energy and colour can be far off if the moments are false.", "The lowest plasmon is taken as the first energy at which ε₁ rises through zero with an ε₂ under 2, or under 5 if that zero is sharp. The strongest peak of energy loss can lie far higher. Over 8 eV ε₁ often grazes zero, so the plasmon can be many eV wide, and another zero could have counted. Its energy hasn't been tested against measurement.", "The remaining notes are on the crystal's structure and ground state.", "r²SCAN puts the magnetic metals Cr, Fe and Co too low in energy beside many of their compounds, so one that has been made can seem unstable, most of all where that element is among its competing phases.", "r²SCAN can give a metal moments that are too large, or that the real one lacks, and can choose the wrong order."], "caution": "The crystal's structure or ground state is in some doubt; see the notes after the results.", "values": {"unscreened_plasma_energy_of_free_electrons_eV": 5.97, "least_unscreened_plasma_energy_over_polarisations_eV": 5.35, "polarisation_of_plasmon_and_onset": "across c", "lowest_plasmon_eV": 17.77, "interband_onset_eV": null, "reflectance_percent": {"450 nm": 51, "550 nm": 54, "633 nm": 54, "650 nm": 54}, "permittivity_at_633_nm": {"ε1": -1.3, "ε2": 16}, "interband_ε2": {"0.5 eV": 36, "0.75 eV": 22, "1 eV": 25, "1.25 eV": 22, "1.5 eV": 19, "2 eV": 15, "3 eV": 11, "5 eV": 6.7}, "plasmonic_quality_−ε1/ε2_at_633_nm": 0.08, "colour_CIELAB": {"L*": 78, "a*": -1, "b*": 3, "C*": 3}, "sunlight_absorbed_by_an_opaque_piece_percent": 38, "daylight_through_a_10_nm_film_percent": 27, "width_of_hyperbolic_range_eV": 0.0, "absorption_of_a_small_sphere_in_water_um2_per_um3": {"400 to 700 nm": 19, "700 to 1350 nm": 6.0}, "mean_interband_ε2_from_800_to_2500_nm": 24}, "structure": {"cell": {"a": 4.191, "c": 4.968}, "sites": [["Fe", "2a", 0, 0, 0], ["Fe", "2c", "1/3", "2/3", 0.25], ["Ga", "2d", "1/3", "2/3", 0.75]], "relaxed_in": "r²SCAN", "starting_structure": "a calculated one from the Alexandria database"}, "ground_state": {"method": "r²SCAN", "program": "dft", "energy_above_hull_meV_per_atom": 92, "magnetic_order": "ferromagnetic", "kind_of_order_is_decided_in_this_method": false}, "notes_on_the_results": {"notes": ["The free electrons' plasma energy is 5.97 eV (6.3 across c and 5.4 along c). The plasmon is given for light polarised across c, where the crystal conducts best. That polarisation's ε₁ first rises through zero at 4.32 eV, but with an ε₂ of 6.6 that is too damped to count as a plasmon. The lowest zero that is sharp, or has little loss, is the plasmon at 17.77 eV.", "Up to 8 eV, the mean ε₂ of the transitions between bands has local peaks of 9.0 at 6.3 eV and 9.2 at 7.4 eV. For light polarised across c, the ε₂ of the transitions between bands is already over 1 at 0.3 eV, the lowest energy that is looked at, so no onset is given. A clear window, in which it stays under 1 just above the plasmon, is looked for only where the plasmon lies under 5 eV.", "At 633 nm, by axis, ε is −6.0 + 15i across c and 8.1 + 18i along c. Depending on the polarisation, it reflects 58% across c and 47% along c, a contrast of 12 points by the unrounded values.", "The absorption of a small sphere of it in water has no strong, clear peak between 0.5 and 5 eV, but rises to 56 μm² per μm³ by 5 eV. The sphere's plasmon needs ε₁ near −3.5 and a small ε₂.", "From 1.67 eV to 2.39 eV, ε₁ is negative for one polarisation and positive for another, and that is the widest of several such stretches. But to count as hyperbolic it has to be larger in size than ε₂ in both, and no such range is 0.05 eV wide. Within that stretch it comes nearest at 1.83 eV, where ε is −6.8 + 15i across c and 6.3 + 14i along c.", "The remaining notes are on the crystal's structure and ground state.", "The search of magnetic orders also led to another form, with space group Cmcm and 12.66 Å³ per atom, which is 11 meV per atom lower.", "Another structure of this formula, one from Alexandria in space group Pnma, lies 66 meV per atom below the crystal.", "The magnetic order is undecided, since the lowest states are too close to rank with confidence."]}, "run_times": {"this_property": ["r²SCAN single point with independent-particle optics (6 atoms, 1,440 k-points, 97 bands, k·p interpolation between the k-points, spin-polarised): 3.3 min on 4 vCPUs (Intel Xeon)."]}}